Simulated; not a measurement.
{"formula": "CaAlPO", "space_group": "Pmc2_1", "property": "effective masses", "method": {"name": "r²SCAN without spin–orbit coupling or phonons, as the bare bands' conductivity masses, averaged over each edge's carriers at 300 K", "program": "The DFT code and BoltzTraP2 26.3.1", "known_error": "In our tests against HSE06 with spin–orbit coupling, r²SCAN's mean masses were 8% off for the electrons of 12 semiconductors and 13% off for the holes of nine, which were mostly too light."}, "notes": ["A carrier's mass is the harmonic mean over directions.", "The distance to the next band is the least at one k-point, among the states within 0.1 eV of the edge.", "Coordinates of k are in the reciprocal axes of the conventional cell.", "The remaining notes are on the crystal's structure and ground state.", "The gap in r²SCAN is typically 20 to 30% too narrow, by our tests."], "values": {"electron_mass_mₑ": 0.33, "electron_masses_by_direction_mₑ": {"along a": 0.15, "along b": 0.81, "along c": 0.94}, "electron_density_of_states_mass_mₑ": 0.47, "effective_density_of_conduction_states_at_300_K_per_cm3": 8.1e+18, "conduction_bottom_at": "Γ", "distance_to_the_next_conduction_band_eV": 0.28, "hole_mass_mₑ": 1.2, "hole_masses_by_direction_mₑ": {"along c": 0.55, "along a": 2.4, "along b": 3.0}, "hole_density_of_states_mass_mₑ": 2.0, "effective_density_of_valence_states_at_300_K_per_cm3": 7e+19, "valence_top_at": "near k = (0.5, 0.13, 0)", "distance_to_the_next_valence_band_eV": 0.17}, "structure": {"cell": {"a": 3.979, "b": 6.786, "c": 5.634}, "sites": [["Ca", "2a", 0, 0.2122, 0], ["Al", "2b", 0.5, 0.3822, 0.4027], ["P", "2a", 0, 0.2164, 0.5012], ["O", "2b", 0.5, 0.3919, 0.0744]], "relaxed_in": "r²SCAN", "starting_structure": "a calculated one from the Open Quantum Materials Database"}, "ground_state": {"method": "r²SCAN", "program": "dft", "energy_above_hull_meV_per_atom": 69, "magnetic_order": "none"}, "run_times": {"this_property": ["r²SCAN single point with band energies, 2 runs (8 atoms, 60 k-points): 5 s (bands at 1 k-point) and 9 s (bands at 75 k-points) on 4 vCPUs (AMD EPYC).", "r²SCAN single point with band energies, 5 runs (8 atoms, 60 k-points): from 7 s (bands at 255 k-points) to 9 s (bands at 320 k-points) on 16 vCPUs (AMD EPYC), summing to 42 s.", "BoltzTraP2, band interpolation and Boltzmann transport (8 atoms, 5 bands, 746 irreducible k-points): 39 s on 4 vCPUs (Intel Xeon).", "Together these used 15 vCPU-minutes."]}}